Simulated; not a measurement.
{"formula": "YbCd2", "space_group": "P6_3/mmc", "property": "shifts of the vibrations at Γ with pressure", "method": {"name": "harmonic modes at Γ, from force constants by perturbation theory in r²SCAN, in cells with 2% less and more volume, with the shape and atoms relaxed", "program": "The DFT code, with our own scripts for the modes and their slopes", "known_error": "In our only test on a metal, Sb, the slope was nearly twice the measured one, while in 14 insulators without moments, half of 62 measured slopes, all under 10 cm⁻¹ per GPa, were met within 0.4."}, "notes": ["A Grüneisen parameter is −d ln ν/d ln V, and a slope is that times the frequency over the bulk modulus, both at zero pressure and 0 K.", "In our tests, two codes' Grüneisen parameters differed by up to 0.15 for lines above 170 cm⁻¹, and mostly by up to 0.4 for those from 90 to 150, and none under 90 was compared. For a line near 90 cm⁻¹ that pressure softens fast, they were −5.9 and −4.4.", "In our tests on 20 non-magnetic metals in r²SCAN, 1.5 times the k-points along each axis changed the highest line's Grüneisen parameter by 3% or less in 18, and by 10 and 14% in the other two.", "The k-points can move a metal's low modes far: in our tests a denser mesh raised one by half in one metal, and made a large imaginary one real in another.", "The values leave out spin–orbit coupling.", "The remaining notes are on the crystal's structure and ground state.", "r²SCAN binds trivalent Yb too weakly, by about 0.6 eV for each Yb atom beyond its usual error, and divalent YbCl₂ by 0.4, in our tests against measurement. It also puts Yb's filled 4f levels too high, which narrows the gap of a compound of divalent Yb or closes it."], "caution": "Some of these results are doubtful; see the notes after them.", "values": {"highest_mode_slope_cm-1_per_GPa": 7.0, "highest_mode_gruneisen_parameter": 2.05, "least_gruneisen_parameter_of_modes_from_50_cm-1": 1.4, "modes": [{"frequency_cm-1": 51, "symmetry": "B1u", "allowed_in": "neither Raman nor infrared", "gruneisen_parameter": 1.6, "slope_cm-1_per_GPa": 1.6, "kinetic_energy_and_motion": "Cd 100%"}, {"frequency_cm-1": 51, "symmetry": "A2g", "allowed_in": "neither Raman nor infrared", "gruneisen_parameter": 1.6, "slope_cm-1_per_GPa": 1.6, "kinetic_energy_and_motion": "Cd 100%"}, {"frequency_cm-1": 52, "symmetry": "E2u", "allowed_in": "neither Raman nor infrared", "gruneisen_parameter": 1.7, "slope_cm-1_per_GPa": 1.7, "kinetic_energy_and_motion": "Yb 75%, Cd 25%"}, {"frequency_cm-1": 57, "symmetry": "E2g", "allowed_in": "Raman", "gruneisen_parameter": 1.5, "slope_cm-1_per_GPa": 1.7, "kinetic_energy_and_motion": "Cd 86%"}, {"frequency_cm-1": 58, "symmetry": "B1g", "allowed_in": "neither Raman nor infrared", "gruneisen_parameter": 1.6, "slope_cm-1_per_GPa": 1.7, "kinetic_energy_and_motion": "Yb 98%"}, {"frequency_cm-1": 63, "symmetry": "E2u", "allowed_in": "neither Raman nor infrared", "gruneisen_parameter": 1.7, "slope_cm-1_per_GPa": 2.1, "kinetic_energy_and_motion": "Cd 81%, Yb 19%"}, {"frequency_cm-1": 76, "symmetry": "E1g", "allowed_in": "Raman", "gruneisen_parameter": 1.5, "slope_cm-1_per_GPa": 2.2, "kinetic_energy_and_motion": "Yb 74%, Cd 26%"}, {"frequency_cm-1": 77, "symmetry": "B2u", "allowed_in": "neither Raman nor infrared", "gruneisen_parameter": 1.5, "slope_cm-1_per_GPa": 2.2, "kinetic_energy_and_motion": "Yb 98%"}, {"frequency_cm-1": 78, "symmetry": "A1g", "allowed_in": "Raman", "gruneisen_parameter": 1.4, "slope_cm-1_per_GPa": 2.1, "kinetic_energy_and_motion": "Yb 99%"}, {"frequency_cm-1": 78, "symmetry": "E1u", "allowed_in": "infrared", "gruneisen_parameter": 2.1, "slope_cm-1_per_GPa": 3.1, "kinetic_energy_and_motion": "Yb 50%, Cd 50%"}, {"frequency_cm-1": 78, "symmetry": "A2u", "allowed_in": "infrared", "gruneisen_parameter": 2.1, "slope_cm-1_per_GPa": 3.2, "kinetic_energy_and_motion": "Yb 55%, Cd 45%"}, {"frequency_cm-1": 79, "symmetry": "E1u", "allowed_in": "infrared", "gruneisen_parameter": 2.1, "slope_cm-1_per_GPa": 3.3, "kinetic_energy_and_motion": "Cd 96%"}, {"frequency_cm-1": 81, "symmetry": "E2g", "allowed_in": "Raman", "gruneisen_parameter": 1.6, "slope_cm-1_per_GPa": 2.5, "kinetic_energy_and_motion": "Yb 79%, Cd 21%"}, {"frequency_cm-1": 83, "symmetry": "E1g", "allowed_in": "Raman", "gruneisen_parameter": 2.1, "slope_cm-1_per_GPa": 3.4, "kinetic_energy_and_motion": "Cd 74%, Yb 26%"}, {"frequency_cm-1": 99, "symmetry": "B1g", "allowed_in": "neither Raman nor infrared", "gruneisen_parameter": 2.0, "slope_cm-1_per_GPa": 3.9, "kinetic_energy_and_motion": "Cd 98%"}, {"frequency_cm-1": 107, "symmetry": "E2u", "allowed_in": "neither Raman nor infrared", "gruneisen_parameter": 2.2, "slope_cm-1_per_GPa": 4.6, "kinetic_energy_and_motion": "Cd 94%"}, {"frequency_cm-1": 108, "symmetry": "B2u", "allowed_in": "neither Raman nor infrared", "gruneisen_parameter": 2.2, "slope_cm-1_per_GPa": 4.5, "kinetic_energy_and_motion": "Cd 99%"}, {"frequency_cm-1": 116, "symmetry": "E2g", "allowed_in": "Raman", "gruneisen_parameter": 2.2, "slope_cm-1_per_GPa": 5.0, "kinetic_energy_and_motion": "Cd 93%"}, {"frequency_cm-1": 120, "symmetry": "E1u", "allowed_in": "infrared", "gruneisen_parameter": 2.2, "slope_cm-1_per_GPa": 5.1, "kinetic_energy_and_motion": "Cd 98%"}, {"frequency_cm-1": 147, "symmetry": "A2u", "allowed_in": "infrared", "gruneisen_parameter": 2.1, "slope_cm-1_per_GPa": 5.9, "kinetic_energy_and_motion": "Cd 99%"}, {"frequency_cm-1": 163, "symmetry": "A1g", "allowed_in": "Raman", "gruneisen_parameter": 2.1, "slope_cm-1_per_GPa": 6.6, "kinetic_energy_and_motion": "Cd 99%"}, {"frequency_cm-1": 176, "symmetry": "B2u", "allowed_in": "neither Raman nor infrared", "gruneisen_parameter": 2.05, "slope_cm-1_per_GPa": 7.0, "kinetic_energy_and_motion": "Cd 100%"}], "bulk_modulus_GPa": 52, "percent_change_of_axes_for_1_percent_of_volume": {"a": 0.34, "c": 0.31}}, "structure": {"cell": {"a": 5.939, "c": 9.488}, "sites": [["Yb", "4f", "1/3", "2/3", 0.0598], ["Cd", "2a", 0, 0, 0], ["Cd", "6h", 0.8296, 0.6592, 0.25]], "relaxed_in": "r²SCAN", "starting_structure": "a calculated one from the Materials Project"}, "ground_state": {"method": "r²SCAN", "program": "dft", "energy_above_hull_meV_per_atom": 5, "magnetic_order": "none"}, "notes_on_the_results": {"notes": ["If it's really a metal, free electrons largely hide the infrared lines.", "A separate calculation of its harmonic spectrum, by frozen waves, found no imaginary mode at its own wavevectors.", "The remaining notes are on the crystal's structure and ground state.", "The crystal lies 5 meV per atom above another structure of this formula, one built by analogy in space group P6/mmm.", "Spin–orbit coupling takes the ground state's density of states at the Fermi level from 0.72 to 1.60 per eV per atom. So large a change may come from a sharp peak, and is then unreliable."]}, "run_times": {"this_property": ["r²SCAN relaxation in a fixed cell, 5 runs (12 atoms, 486 k-points): from 23 s (2 steps) to 40 s (3 steps) on 16 vCPUs (Intel Xeon), summing to 2.5 min.", "r²SCAN DFPT Γ-point phonons with their ground state, 3 runs (12 atoms, 486 k-points): 74 to 85 min each on 16 vCPUs (Intel Xeon), summing to 3.9 h.", "Together these used 63 vCPU-hours."]}}